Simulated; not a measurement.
{"formula": "SrCuP2", "space_group": "Cmcm", "property": "Bader charges", "method": {"name": "r²SCAN, with Bader's analysis of the density", "program": "our DFT code", "known_error": "In our tests on over 100 crystals, our DFT code's and VASP's mean charges of an element differed by 0.01 e in the median, and by about 0.3 e at most, in perchlorates, where our DFT code's match a calculation with all the electrons."}, "notes": ["Sites are numbered by element in the order of the structure's list, and are given only where an element's atoms differ by 0.05 e or more.", "A Bader charge is not an oxidation state: in a salt it's usually smaller, and in an alloy it also counts how the atoms share the space.", "Our own script averages the atoms' charges, and gives any maximum of the density on a bond between two like atoms of a non-metal or metalloid to those atoms.", "Electrons between the atoms, as in an electride, count as an atom's unless the density has a maximum there."], "structure": {"cell": {"a": 4.374, "b": 15.938, "c": 4.301}, "sites": [["Sr", "4c", 0, 0.1047, 0.25], ["Cu", "4c", 0, 0.3176, 0.25], ["P", "4c", 0, 0.4682, 0.25], ["P", "4c", 0, 0.7499, 0.25]], "relaxed_in": "r²SCAN", "starting_structure": "a calculated one from the Alexandria database"}, "values": {"mean_charges_e": {"Sr": 1.42, "Cu": 0.17, "P": -0.8}, "charges_of_unlike_sites_e": {"P1": -0.87, "P2": -0.73}, "mean_basin_volumes_Å3": {"Sr": 17.6, "Cu": 13.2, "P": 22.1}}, "ground_state": {"method": "r²SCAN", "program": "our DFT code", "energy_above_hull_meV_per_atom": 90, "magnetic_order": "none"}, "run_times": {"this_property": ["Our DFT code, r²SCAN single point with Bader charges (8 atoms, 576 k-points): 25 s on 4 vCPUs (AMD EPYC)."]}}